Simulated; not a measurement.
{"formula": "Sc2Pt4GaSi", "space_group": "Amm2", "property": "plasma frequency and Fermi velocity", "method": {"name": "r²SCAN", "program": "The DFT code and BoltzTraP2 26.3.1", "known_error": "In our tests on 28 metals, its plasma frequencies missed the measured ones by 13% in the median and were mostly too high, most of all in the magnets Fe and FeSn, at 1.7 and 2.6 times the measured."}, "notes": ["BoltzTraP2 interpolated the bands from 1820 irreducible k-points. The sums over the Fermi surface are at 300 K, without spin–orbit coupling. The plasma frequency is Drude's, unscreened. All electrons are taken to have one mean free path λ, which isn't calculated. Correlations that make electrons heavier are left out."], "values": {"plasma_frequency_eV": 3.61, "rms_fermi_velocity_1e5_m_per_s": 5.39, "resistivity_times_mean_free_path_1e-16_ohm_m2": 21.7, "lowest_plasma_frequency_eV": 2.46, "highest_plasma_frequency_eV": 4.92, "resistivity_times_mean_free_path_along_best_axis_1e-16_ohm_m2": 12.4, "resistivity_times_mean_free_path_along_worst_axis_1e-16_ohm_m2": 38.8}, "structure": {"cell": {"a": 7.144, "b": 3.545, "c": 10.216}, "sites": [["Sc", "2a", 0, 0, 0], ["Sc", "2b", 0.5, 0, 0.0819], ["Pt", "4c", 0.2086, 0, 0.6717], ["Pt", "4c", 0.3044, 0, 0.4049], ["Ga", "2a", 0, 0, 0.2789], ["Si", "2b", 0.5, 0, 0.8026]], "relaxed_in": "r²SCAN", "starting_structure": "a calculated one from the Open Quantum Materials Database"}, "ground_state": {"method": "r²SCAN", "program": "dft", "energy_above_hull_meV_per_atom": 6, "magnetic_order": "none"}, "notes_on_the_results": {"notes": ["The plasma frequency is 4.92 eV along b, 2.98 along c and 2.46 along a, with a root mean square of 3.61. On their own k-mesh, these sums have 0.28 states per eV and atom at the Fermi level.", "The resistivity times λ is 12.4 × 10⁻¹⁶ Ω m² along b, 31.8 along c and 38.8 along a, with a harmonic mean of 21.7."]}, "run_times": {"this_property": ["r²SCAN single point with band energies (8 atoms, 400 k-points, bands at 120 k-points): 28 s on 4 vCPUs (AMD EPYC).", "r²SCAN single point with band energies, 7 runs (8 atoms, 400 k-points): from 17 s (bands at 285 k-points) to 29 s (bands at 910 k-points) on 16 vCPUs (AMD EPYC), summing to 2.5 min.", "BoltzTraP2, band interpolation and Boltzmann transport, 4 runs (8 atoms, 5 bands): from 8 s (700 irreducible k-points) to 19 s (1,820 irreducible k-points) on 4 vCPUs (AMD EPYC), summing to 46 s.", "Together these used 45 vCPU-minutes."]}}